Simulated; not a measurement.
{"guest": "S", "face": "Cu(111)", "about": "S on the face and between the atoms under it. That bears on whether it gathers at the face of a growing film of Cu, or is buried in it.", "coverage": "1 S atom in the cell, or 2.0 on each nm²", "method": "Plane-wave PAW DFT in VASP 6.6.1, with its usual datasets at 450 eV. rev-vdW-DF2 made the structures, from the proposals of the learned potential PET-MAD. RPBE, BEEF-vdW and r²SCAN+rVV10 are single points on those, with all lengths scaled to each one's own lattice. The face is an ideal one, in a small cell with no other defect, and energies are electronic unless they say otherwise. The slab is Cu54, 10.4 Å thick with its lowest 18 atoms held, in a cell of 0.51 nm² by 23.9 Å. Its k-mesh is 3×3 for structures and 7×7 for energies, which are extrapolated from a Gaussian smearing of 0.2 eV, and have a dipole correction. The slab's runs have no spin, and each state was tested for a magnet from one start in rev-vdW-DF2. Against rev-vdW-DF2's, lengths are +2.0% in RPBE, +1.6% in BEEF-vdW, -1.0% in r²SCAN+rVV10. A depth is measured from the surface that a ball of radius 4 Å traces as it rolls over the film's nuclei. An atom is on the face where that is negative, shallow down to 2.15 Å, and deep from there to 4.3 Å.", "search": "PET-MAD relaxed 44 starts of the atom, on the face and under it, and found 4 minima that leave the other atoms on their sites. DFT relaxed the lowest few of each zone, and also started in up to three shallow holes where PET-MAD has no minimum. A zone's state is the lowest that ended there. Any structure in which whole planes of the film had slid was set aside, even if lower, since these values are for the unfaulted film.", "known_errors": ["Our check against measurements, mostly quoted ones, had only lone atoms in pure metals, with no halogen and only two on a lattice site. It added the interstitials' zero-point energies. For the deepest H's energy against the enthalpy of solution in the bulk, in 14 cases (H), rev-vdW-DF2 was off by a mean 0.11 eV (24% of their mean size), and by 21% in the changes between them, which met our mark. The first figure is 42% in RPBE, 52% in BEEF-vdW and 23% in r²SCAN+rVV10. For the face's state against the deepest, beside the enthalpy of segregation, in 15 cases (C, S, Si and H), rev-vdW-DF2 was off by a mean 0.29 eV (23% of their mean size), and by 56% in the changes between them, which missed our mark. The first figure is 25% in RPBE, 25% in BEEF-vdW and 30% in r²SCAN+rVV10. Those on a lattice site were off by 0.70 eV (50%) and 0.75 eV (79%), against measurements that we had marked beforehand as weak.", "In random samples, the differences between a case's states and tops moved by a mean 0.01 eV (1% of their mean size) and at most 0.10 eV, in 174 cases, with two more k-points each way in rev-vdW-DF2. Lone atoms' formation energies then moved by a mean 0.01 eV (1% of their mean size) and at most 0.14 eV, in 171 cases. The Bader charges' grid wasn't tested.", "Our DFT code, a second code with its own datasets, differed on the energies between states and tops by a mean 0.02 eV (1% of their mean size) and at most 0.14 eV, in 122 cases, and in r²SCAN+rVV10 by a mean 0.02 eV (1% of their mean size) and at most 0.15 eV, in 122 cases. It didn't repeat the formation energies.", "On lattice sites, a larger slab moved those differences in rev-vdW-DF2 by a mean 0.11 eV (13% of their mean size) and at most 0.53 eV, in 18 cases, and the formation energies by a mean 0.09 eV (5% of their mean size) and at most 0.59 eV, in 20 cases.", "Between the atoms, a larger slab moved those differences in rev-vdW-DF2 by a mean 0.08 eV (4% of their mean size) and at most 0.37 eV, in 9 cases, and the formation energies by a mean 0.05 eV (4% of their mean size) and at most 0.20 eV, in 9 cases.", "With three times the starts, on the same potential, 1 of 119 states and 1 of 15 tops were new or over 0.05 eV lower."], "states": {"on the face": {"formation_energy_eV": {"from": "H2S less H2, in the gas", "rev-vdW-DF2": -1.26, "RPBE": -0.84, "BEEF-vdW": -1.07, "r²SCAN+rVV10": -1.41, "range": "0.57 eV, 50% of their mean size", "signs": "agree"}, "in_rev-vdW-DF2": {"depth_Å": -1.91, "height_over_the_clean_face's_outermost_atoms_Å": 1.67, "nearest_neighbours_Å": {"Cu": [2.23, 2.23, 2.23]}, "bader_charge_e": -0.53, "largest_move_of_a_film_atom_Å": 0.1, "strain_energy_of_the_film_without_its_guests_on_the_structures_mesh_eV": 0.09, "wavenumbers_cm-1": "177 181 310", "it_and_its_neighbours_Å": "S 0.00 0.00 1.67; Cu 1.33 0.77 0.07; Cu 0.00 -1.54 0.06; Cu -1.33 0.77 0.07"}}, "shallow": "No minimum was found that leaves the other atoms on their sites. DFT's starts there ended 3 on the face. The lowest structure at that depth, with one of the film's atoms moved by over 1.5 Å, lies +2.80 eV from the state on the face, in rev-vdW-DF2 on the structures' mesh.", "deep": "No minimum was found that leaves the other atoms on their sites. DFT's starts there ended 2 with one of the film's atoms moved by over 1.5 Å. The lowest structure at that depth, with one of the film's atoms moved by over 1.5 Å, lies +2.71 eV from the state on the face, in rev-vdW-DF2 on the structures' mesh."}, "run_times": ["rev-vdW-DF2 single points on a crystal at several volumes in VASP (1 atoms): 406 s on 16 vCPUs (AMD EPYC).", "RPBE single points on a crystal at several volumes in VASP (1 atoms): 24 s on 16 vCPUs (AMD EPYC).", "BEEF-vdW single points on a crystal at several volumes in VASP (1 atoms): 333 s on 16 vCPUs (AMD EPYC).", "r²SCAN+rVV10 single points on a crystal at several volumes in VASP (1 atoms): 81 s on 16 vCPUs (AMD EPYC).", "a search with the learned potential PET-MAD, 3 runs (54 to 55 atoms): 42 to 288 s each on 16 vCPUs (AMD EPYC, Intel Xeon).", "rev-vdW-DF2 relaxation of a slab in VASP, with the learned potential PET-MAD choosing the steps, 9 runs (54 to 55 atoms): 520 to 4,954 s each on 16 vCPUs (AMD EPYC, Intel Xeon).", "rev-vdW-DF2 single point on a slab in VASP, with Bader's charges by critic2, 4 runs (54 to 55 atoms): 702 to 1,510 s each on 16 vCPUs (AMD EPYC, Intel Xeon).", "RPBE, BEEF-vdW and r²SCAN+rVV10 single points on a slab in VASP, 2 runs (54 to 55 atoms): 6,125 to 6,799 s each on 16 vCPUs (AMD EPYC).", "rev-vdW-DF2 test for spin in VASP (54 atoms): 940 s on 16 vCPUs (AMD EPYC).", "rev-vdW-DF2 test for spin, force constants of a guest, and single point without it in VASP, 2 runs (55 atoms): 1,628 to 1,801 s each on 16 vCPUs (Intel Xeon).", "rev-vdW-DF2 relaxation of a molecule, and its single points in four functionals, in VASP, 2 runs (2 to 3 atoms): 132 to 206 s each on 16 vCPUs (AMD EPYC)."]}